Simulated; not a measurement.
{"formula": "K2LiBiCl6", "space_group": "P2_1/c", "property": "electric field gradients and quadrupole couplings", "method": {"name": "r²SCAN+rVV10", "program": "dft", "known_error": "In our tests on 74 crystals, 83 quadrupole couplings of various elements lay typically 10% from the measured ones, and within 25% four times in five, though small ones can be far off."}, "notes": ["The gradients are for atoms at rest. Vzz is the tensor's principal value of largest size. A coupling is the size of eQVzz/h, for the isotope's tabulated quadrupole moment Q (Stone, IAEA, INDC(NDS)-0833, 2021, and for Bi arXiv:2503.19488). A site's number counts its element's sites in the structure's order. The gradients are calculated with harder PAW data than usual, which can change the gradients at elements other than Bi by about a tenth.", "Spin–orbit coupling is left out, which can move the gradients at and beside Bi. In our tests it moved some heavy elements' by next to nothing, and Bi's in Bi₂Se₃ by over half.", "The remaining notes are on the crystal's structure and ground state.", "Without spin–orbit coupling, the gap in r²SCAN+rVV10 of a compound of Pb, Bi or Po can be far wider than the real one, as it is in PbTe and Bi₂Te₃.", "With spin–orbit coupling a gap in r²SCAN+rVV10 is usually too narrow, so it needn't be nearer the real one than the gap without."], "values": {"sites": {"K": {"Vzz_1e21_V_per_m2": -0.71, "asymmetry": 0.23, "isotope": "39K", "quadrupole_coupling_size_MHz": 1.04, "highest_NQR_line_MHz": 0.522}, "Li": {"Vzz_1e21_V_per_m2": -0.02, "asymmetry": 0.67, "isotope": "7Li", "quadrupole_coupling_size_MHz": 0.019, "highest_NQR_line_MHz": 0.01}, "Bi": {"Vzz_1e21_V_per_m2": -2.1, "asymmetry": 0.4, "Vzz_axis": "at 49° to its shortest bond (to Cl)", "isotope": "209Bi", "quadrupole_coupling_size_MHz": 21.5, "highest_NQR_line_MHz": 3.53}, "Cl1": {"Vzz_1e21_V_per_m2": 9.25, "asymmetry": 0.05, "isotope": "35Cl", "quadrupole_coupling_size_MHz": 18.3, "highest_NQR_line_MHz": 9.14}, "Cl2": {"Vzz_1e21_V_per_m2": 9.64, "asymmetry": 0.08, "isotope": "35Cl", "quadrupole_coupling_size_MHz": 19.0, "highest_NQR_line_MHz": 9.53}, "Cl3": {"Vzz_1e21_V_per_m2": 9.51, "asymmetry": 0.16, "isotope": "35Cl", "quadrupole_coupling_size_MHz": 18.8, "highest_NQR_line_MHz": 9.43}}}, "structure": {"cell": {"a": 7.046, "b": 7.41, "c": 12.282, "beta": 124.49}, "sites": [["K", "4e", 0.2245, 0.0749, 0.7482], ["Li", "2a", 0, 0, 0], ["Bi", "2d", 0.5, 0, 0.5], ["Cl", "4e", 0.139, 0.2025, 0.4518], ["Cl", "4e", 0.2553, 0.6931, 0.4541], ["Cl", "4e", 0.3352, 0.0187, 0.241]], "relaxed_in": "r²SCAN+rVV10", "starting_structure": "a calculated one from the Alexandria database"}, "ground_state": {"method": "r²SCAN+rVV10", "program": "dft", "energy_above_hull_meV_per_atom": 25, "magnetic_order": "none"}, "notes_on_the_results": {"notes": ["By Löwdin's projections, Bi's p orbital along the axis of Vzz holds 0.62 electrons, and the two across it 0.60 each on average. These counts move charge from anions to cations, so they compare only between sites with like neighbours, and to about 0.03 electron. In our tests an imbalance of under 0.2 electron followed the gradient poorly."]}, "run_times": {"this_property": ["r²SCAN+rVV10 single point with electric field gradients (20 atoms, 72 k-points, 800 eV cutoff): 63 s on 16 vCPUs (Intel Xeon).", "r²SCAN+rVV10 single point (20 atoms, 72 k-points): 8 s on 16 vCPUs (AMD EPYC).", "Together these used 19 vCPU-minutes."]}}